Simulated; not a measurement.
{"formula": "Cs4TeO5", "space_group": "I4", "property": "refractive index and optical absorption", "method": {"name": "r²SCAN by independent particles, moved to HSE06's gap, without excitons, local fields, phonons or spin–orbit coupling", "program": "dft", "known_error": "In our tests on 54 crystals with direct gaps over 1.2 eV, it missed the refractive index measured below the gap by 3% on average, while Abbe numbers were about a quarter too high, and absorption near the edge was often only half the measured."}, "notes": ["If p, d or f levels of Te form a band edge, spin–orbit coupling mixes them, which can brighten a weak or forbidden transition, though not one that parity forbids, and can shrink the spread between polarisations.", "The onsets share the error of HSE06's gap. In our tests on 150 semiconductors to which it gave 1 to 4 eV, HSE06 missed the measured gap by 0.3 eV on average, and was up to about 1 eV too narrow in ionic ones.", "The remaining notes are on the crystal's structure and ground state.", "The gap in r²SCAN is typically 20 to 30% too narrow, by our tests."], "values": {"refractive_index_at_long_wavelengths": 1.75, "electronic_permittivity": 3.07, "refractive_index_at_589_nm": 1.78, "refractive_index_at_589_nm_by_polarisation": {"across c": 1.81, "along c": 1.73}, "birefringence_at_long_wavelengths": 0.065, "birefringence_at_589_nm": 0.075, "abbe_number": 33, "onset_of_direct_absorption_at_1_per_μm_eV": 4.11, "onset_above_band_gap_eV": 0.63, "onset_of_direct_absorption_at_10_per_μm_eV": 4.65, "direct_absorption_at_589_nm_per_μm": 0, "efficiency_of_an_ideal_solar_cell_0.5_μm_thick_by_direct_absorption_percent": 0.1}, "structure": {"cell": {"a": 8.844, "c": 6.099}, "sites": [["Cs", "8c", 0.0978, 0.2992, 0], ["Te", "2a", 0, 0, 0.4675], ["O", "2a", 0, 0, 0.1624], ["O", "8c", 0.0703, 0.2012, 0.5273]], "relaxed_in": "r²SCAN", "starting_structure": "a calculated one from the Open Quantum Materials Database"}, "ground_state": {"method": "r²SCAN", "program": "dft", "energy_above_hull_meV_per_atom": 0, "magnetic_order": "none"}, "notes_on_the_results": {"notes": ["Every transition is moved up by 1.04 eV, which makes the least direct gap 3.48 eV, as in HSE06. That is also its band gap.", "The transition across r²SCAN's least direct gap, at Γ, is forbidden or nearly so: its Kane energy 2|p|²/m is under 0.01 eV. The first transition at that point whose mean Kane energy is 1 eV or more lies 1.55 eV higher.", "Direct absorption that is under 1 per μm, but can still matter in a thick piece, begins at the least direct gap of 3.48 eV.", "Some polarisation reaches 1 per μm at 4.08 eV, and at 5.02 eV all of them do, a spread of 0.94 eV. By axis, it is first reached at 4.08 eV across c and 5.02 eV along c.", "Up to 10 eV, the mean ε₂, smoothed by 0.1 eV, has peaks of 1.2 at 5.0 eV, 0.76 at 5.5 eV, 1.3 at 6.4 eV and 4.1 at 8.7 eV.", "The remaining notes are on the crystal's structure and ground state.", "An estimate puts this formula's other structure higher. It rests on a stored DFT result in the DFT code's r²SCAN+rVV10, shifted by a fit to the scale of the DFT code's r²SCAN. Only the shift depends on a structure that a learned potential relaxed."]}, "run_times": {"this_property": ["HSE06 single point with band energies (10 atoms, 45 k-points, bands at 4 k-points): 16 s on 16 vCPUs (Intel Xeon 6975P-C).", "r²SCAN single point with independent-particle optics (10 atoms, 96 k-points, 48-point k-mesh for the optics, 86 bands, k·p interpolation between the k-points): 47 s on 4 vCPUs (Intel Xeon).", "r²SCAN single point with independent-particle optics (10 atoms, 96 k-points, 1 k-point for the optics, 18 empty bands): 24 s on 4 vCPUs (Intel Xeon).", "Together these used 9.0 vCPU-minutes."]}}